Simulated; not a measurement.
{"formula": "MnNiPtCu", "space_group": "F-43m", "property": "magnetic ground state among collinear orders", "method": {"name": "r²SCAN", "program": "dft", "known_error": "On metals of V to Ni other than oxides and halides in our tests, it told rightly whether a magnet has a net moment or is an antiferromagnet in 82 of 96, made strong magnets' net moments 14% too large on average, and gave moments to 13 of 22 that have no magnetic order. Its competing phases and elements may have used any of our builds. Put on one zero, their energies agreed within 0.13 meV per atom in nine of ten, but about one magnetic run in fifty ended in another state."}, "notes": ["The moments are spins alone, and a site's is that within a sphere whose radius is about 0.4 of its atom's shortest bond.", "The values with spin–orbit coupling rest on a further run, with no atom moved and the spins started along c. All the others leave it out.", "Moments that are too large can reverse the polarisation's sign, as they do in iron.", "In our tests r²SCAN made most magnetic metals' net moments too large, a few by over half. A weak moment can be several times too large, and even a large one may not be real."], "caution": "Some of these results are doubtful; see the notes after them.", "structure": {"cell": {"a": 5.921}, "sites": [["Mn", "4a", 0, 0, 0], ["Ni", "4c", 0.25, 0.25, 0.25], ["Pt", "4d", 0.75, 0.75, 0.75], ["Cu", "4b", 0.5, 0.5, 0.5]], "relaxed_in": "r²SCAN", "starting_structure": "a calculated one from the Alexandria database"}, "values": {"magnetic_order": "ferromagnetic", "kind_of_order_is_decided_in_this_method": true, "net_moment_μB_per_formula_unit": 4.68, "magnetisation_T": 1.05, "site_moments_μB": {"Mn": 3.79, "Ni": 0.74, "Pt": 0.24, "Cu": -0.04}, "spin_polarisation_at_fermi_level_percent": -21, "with_spin_orbit": {"sizes_of_spin_moments_μB": {"Mn": 3.78, "Ni": 0.74, "Pt": 0.24}, "net_spin_moment_μB_per_formula_unit": 4.65}, "without_it_on_the_same_k_points": {"sizes_of_spin_moments_μB": {"Mn": 3.79, "Ni": 0.74, "Pt": 0.24}, "net_spin_moment_μB_per_formula_unit": 4.68}, "list_of_orders": [{"order": "parallel spins", "energy_meV_per_magnetic_atom": 0}, {"order": "spins opposed in 1/4 of the Mn–Mn pairs at 4.19 Å and half at 5.92 Å", "energy_meV_per_magnetic_atom": 19.0}, {"order": "spins opposed in half of the Mn–Mn pairs at 4.19 Å and all at 5.92 Å", "energy_meV_per_magnetic_atom": 41}, {"order": "spins opposed in 2/3 of the Mn–Mn pairs at 4.19 Å and none at 5.92 Å", "energy_meV_per_magnetic_atom": 49}]}, "ground_state": {"method": "r²SCAN", "program": "dft", "energy_above_hull_meV_per_atom": 111}, "notes_on_the_results": {"notes": ["By their coarse meshes of k-points, the list's energies can be several meV off.", "The polarisation is averaged over about 0.1 eV, and is negative since it favours the minority spin.", "This is the lowest state found from six collinear starts. The list's distances and energies, per Mn or Ni atom, are from rougher runs with fewer k-points, on the structure relaxed from parallel spins. With the two compared states relaxed and with the full k-points, the best other state of short period (spins opposed in half of the pairs at 4.19 Å and all at 5.92 Å) lies 40 meV per Mn or Ni atom higher. An order that turns over less often, as with two layers up and two down, or unevenly, as with one spin in four, lies closer to parallel spins, at +19.1 meV per Mn or Ni atom with the full k-points, but isn't counted as the best other state. The list leaves out further states, from +56 up."]}}